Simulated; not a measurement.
{"formula": "Rb3TaO4", "space_group": "Pnma", "property": "lattice thermal conductivity", "of": {"temperature_K": 300}, "method": {"name": "the phonons' Boltzmann equation with three-phonon, four-phonon and isotope scattering, and wave-like tunnelling between branches, on forces from r²SCAN", "program": "The DFT code, phono3py 4.13 and FourPhonon 1.3, with our own scripts for the force constants", "known_error": "In our tests near 300 K, some in PBEsol, crystals that were too anharmonic for this method or had imaginary modes came out at 0.3 to 4 times the measured value."}, "notes": ["The crystal is taken as perfectly ordered, and any mixing of its elements on one kind of site, as in a solid solution, would usually lower the conductivity, and greatly if their masses differ widely.", "An element's sites are numbered in the order in which the structure lists them.", "Wavevectors q are in the reciprocal axes of the conventional cell.", "The values leave out spin–orbit coupling.", "The remaining notes are on the crystal's structure and ground state.", "In a wide-gap oxide of Ti, V, Nb, Ta, Mo or W, the gap in r²SCAN is typically 0 to 15% below the measured edge of absorption, by our tests."], "caution": "Some of these results are doubtful; see the notes after them.", "structure": {"cell": {"a": 8.34, "b": 8.956, "c": 9.328}, "sites": [["Rb", "4c", 0.182, 0.25, -0.0045], ["Rb", "8d", 0.0384, 0.5204, 0.7353], ["Ta", "4c", 0.2198, 0.25, 0.4901], ["O", "4c", 0.0113, 0.25, 0.56], ["O", "4c", 0.2149, 0.25, 0.2904], ["O", "8d", 0.1764, 0.5782, 0.0505]], "relaxed_in": "r²SCAN", "starting_structure": "a calculated one from the Alexandria database"}, "values": {"conductivity_W_per_m_K": null}, "ground_state": {"method": "r²SCAN", "program": "dft", "energy_above_hull_meV_per_atom": 0, "magnetic_order": "none"}, "notes_on_the_results": {"notes": ["The conductivity isn't settled, since at 300 K the calculated widths of its phonons are on average 14.2% of their frequencies, and we trust this perturbation theory only up to 8%. Without four-phonon scattering, whose calculated rates are unsure once they are so high, the mean width would be 5.9%. The fitted force constants give no imaginary phonon.", "The solution itself came to 0.50 W/(m K), as a mean over directions. That and the figures below may be far off, and count as no values. In our tests, crystals that were too anharmonic mostly came out at 0.4 to 0.9 times their measured conductivities, but CuI at 4 times. The force constants were fitted to the forces in 46 randomly displaced supercells, with Born charges found by perturbation theory with r²SCAN.", "By direction, the solution came to 0.49 W/(m K) along a, 0.50 along b and 0.50 along c.", "The heat capacity is 1.62 MJ/(m³ K). In displacements as large as classical thermal motion's, the cubic forces are 19% of the harmonic ones. The strongest bonds set that figure, which says little of a loosely held atom. Over all the modes, most of which carry little heat, the phonons' widths are on average 14.2% of their frequencies, and would be 5.9% without four-phonon scattering. Four-phonon collisions make 46% of the scattering of those that carry the heat.", "Half of the heat is carried by phonons below 30 cm⁻¹, and nine tenths below 303, in a spectrum that reaches 844 and whose widest gap runs from 335 to 709. Half is carried by free paths of over 2.0 nm, in modes that hold 1.5% of the heat capacity. Half is carried by phonons that are faster than 1.5 km/s, and half by those that live longer than 1.3 ps. These medians follow whichever modes still carry the heat, so more scattering can raise them.", "By frequency, in steps of 50 cm⁻¹ from zero, the shares of the heat are 67, 14, 4, 0, 0, 5 and 7%, with 4% above 350. By branch, counted from the lowest at each wavevector, the first 6 carry 20, 19, 17, 3, 2 and 2%, and the other 90 together 36%.", "These are the 8 modes with the largest shares of the heat on this mesh of 175 wavevectors, each with its number of equivalent wavevectors, its frequency, speed and lifetime, and their joint share: branch 3 at q = (0, 0, 1/5), ×2, 18 cm⁻¹, 2.5 km/s, 11 ps, 5.2%; branch 1 at q = (0, 0, 1/5), ×2, 13 cm⁻¹, 1.8 km/s, 13 ps, 3.0%; branch 3 at q = (1/7, 0, 0), ×2, 16 cm⁻¹, 2.8 km/s, 7.1 ps, 3.0%; branch 3 at q = (1/7, 0, 1/5), ×4, 27 cm⁻¹, 2.8 km/s, 3.1 ps, 2.8%; branch 3 at q = (0, 1/5, 0), ×2, 23 cm⁻¹, 3.1 km/s, 2.8 ps, 2.1%; branch 2 at q = (1/7, 0, 0), ×2, 11 cm⁻¹, 1.8 km/s, 12 ps, 2.1%; branch 1 at q = (1/7, 1/5, 1/5), ×8, 13 cm⁻¹, 1.6 km/s, 3.3 ps, 2.0%; branch 2 at q = (1/7, 1/5, 0), ×4, 18 cm⁻¹, 1.9 km/s, 3.9 ps, 1.7%. The modes nearest Γ also stand for the longer waves that the mesh misses, so their shares, and those of the lowest frequencies, depend on the mesh. The four-phonon rates are sampled at random, so the lifetime and share of a mode that is scattered mostly that way can be far off.", "It would be 53% higher without four-phonon scattering, the same with one isotope of each element, and the same by relaxation times, which treat every collision as resisting the flow. Tunnelling between modes gives 65% of it, or 0.32 W/(m K), which is left out of the shares of the heat above. Our own correction for the longest sound waves, which phono3py's mesh samples poorly, gives 5% of the conductivity. In grains of 100 nm, whose walls scatter every phonon, it is 0.49 W/(m K), or 98% as much. That includes 0.32 W/(m K) of tunnelling, which was calculated again with the walls' scattering added to the modes' widths. Of the heat in those grains, tunnelling aside, half is carried below 31 cm⁻¹ and nine tenths below 305, and the lowest three branches carry 54%. With tunnelling, the conductivity within such a grain is 0.48 W/(m K) along a, 0.50 along b and 0.48 along c. Tunnelling isn't calculated again for the mean values without four-phonon scattering and with one isotope of each element, but is held at 0.32 W/(m K).", "By the fitted force constants, the lowest optical mode at Γ is 25 cm⁻¹, with 82% of its kinetic energy on Rb (53% on Rb2 and 29% on Rb1) and 13% on O; and the lowest mode of the waves that double the cell, at q = (0, 1/2, 1/2), is 21 cm⁻¹, with 61% of its kinetic energy on Rb (38% on Rb2 and 23% on Rb1), 27% on Ta and 12% on O. Under 40 cm⁻¹ the fit can be off by tens of cm⁻¹, and can hide a weak instability. A mode can be low because its atoms are heavy, so these shares needn't show which atom is held most loosely.", "At 300 K its phonons are strongly damped. Heat then also shifts their frequencies, which is left out, and can change the value by a third or more.", "A separate calculation of its harmonic spectrum, by frozen waves, found no imaginary mode at its own wavevectors."]}, "run_times": {"this_property": ["Drawing of randomly displaced supercells: 3 s on 4 vCPUs (AMD EPYC).", "r²SCAN single point, 48 runs: from 7 s (96 atoms, 2 k-points) to 39 s (160 atoms, 2 k-points) on 16 vCPUs, summing to 11 min.", "r²SCAN single point, 2 runs (96 atoms, 1 k-point): 14 to 15 s each on 4 vCPUs (AMD EPYC).", "r²SCAN DFPT permittivity and Born charges with their ground state (32 atoms, 3×3×3 k-mesh, further k-points of its own for the field's response): 1.8 min on 4 vCPUs (Intel Xeon 6975P-C).", "phono3py and FourPhonon, phonon Boltzmann transport with three-phonon scattering and randomly sampled four-phonon processes, after a fit of force constants to given forces (32 atoms, 175 three-phonon q-points): 5.7 min on 16 vCPUs (Intel Xeon).", "Together these used 4.5 vCPU-hours."]}}